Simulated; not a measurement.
{"formula": "Yb2CoH5", "space_group": "I4mm", "property": "relaxed structure and formation energy", "method": {"name": "r²SCAN", "program": "dft", "known_error": "On magnetic metals in our tests, it missed measured formation enthalpies by 0.08 eV per atom and volumes by 2% on average. Its competing phases and elements may have used any of our builds. Put on one zero, their energies agreed within 0.13 meV per atom in nine of ten, but about one magnetic run in fifty ended in another state."}, "notes": ["A learned potential took the relaxation's first steps, and DFT finished it. No distortion of lower symmetry was looked for, except any that an order of spins or orbitals brings, so the crystal may be unstable against one.", "The hull is built from a list of measured and predicted phases of these elements, in the same method. Most of those were relaxed by a learned potential and then loosely by DFT, which in a few left the potential's cell as it was.", "In our tests the cohesive energies of 22 transition metals missed by 0.4 eV per atom on average, and a compound carries its elements' errors in proportion.", "The formation energy leaves out zero-point energy, which matters with so much hydrogen.", "A label such as H1 counts that element's sites, in the structure's order.", "The formation energy is relative to fcc Yb, ferromagnetic fcc Co (lower in r²SCAN than its usual form) and H₂ molecules.", "Our list of phases has no other structure of this formula, so none was compared.", "r²SCAN binds trivalent Yb too weakly, by about 0.6 eV for each Yb atom beyond its usual error, and divalent YbCl₂ by 0.4, in our tests against measurement.", "r²SCAN puts the magnetic metals Cr, Fe and Co too low in energy beside many of their compounds, so this crystal's energy above the hull may be too high."], "caution": "Some of these results are doubtful; see the notes after them.", "structure": {"cell": {"a": 4.842, "c": 6.984}, "sites": [["Yb", "4b", 0, 0.5, 0], ["Co", "2a", 0, 0, 0.2398], ["H", "2a", 0, 0, 0.0073], ["H", "8c", 0.2297, 0.2297, 0.2558]], "relaxed_in": "r²SCAN", "before_relaxation": {"source": "a calculated one from the Alexandria database", "space_group": "I4mm", "cell": {"a": 4.831, "c": 6.972}, "sites": [["Yb", "4b", 0, 0.5, 0], ["Co", "2a", 0, 0, 0.2383], ["H", "2a", 0, 0, 0.0019], ["H", "8c", 0.2285, 0.2285, 0.2541]]}}, "values": {"formation_energy_eV_per_atom": -0.566, "energy_above_hull_meV_per_atom": 39, "cohesive_energy_eV_per_atom": 3.12, "band_gap_eV": 0.0, "states_at_fermi_level_per_eV_per_atom": 0.57, "unenhanced_sommerfeld_coefficient_mJ_per_K2_per_mol_of_atoms": 1.33, "density_g_per_cm3": 8.32, "volume_Å3_per_atom": 10.23, "magnetic_order": "ferrimagnetic", "kind_of_order_is_decided_in_this_method": true, "net_moment_μB_per_formula_unit": 0.0, "formation_energy_with_spin_orbit_eV_per_atom": -0.568, "band_gap_with_spin_orbit_eV": 0.0, "states_at_fermi_level_with_spin_orbit_per_eV_per_atom": null, "dimensions_of_bonding": 3, "is_polar": true, "nearest_neighbours_Å": {"Co–H": 1.58, "Yb–H": 2.42}, "neighbours": {"Yb": "10 H (6 at 2.42 and 4 at 2.48 Å), 4 Co (2 at 2.94 and 2 at 3.03 Å) and 6 Yb (4 at 3.42 and 2 at 3.49 Å)", "Co": "5 H (4 at 1.58 and 1 at 1.62 Å) and 8 Yb (4 at 2.94 and 4 at 3.03 Å)", "H1": "1 Co at 1.62 Å and 4 Yb at 2.42 Å", "H2": "1 Co at 1.58 Å and 4 Yb (2 at 2.42 and 2 at 2.48 Å)"}, "lowest_mixture_of_other_formulas": [{"formula": "Yb4H9", "space_group": "I4/mmm", "share_of_atoms": 0.542, "formation_energy_eV_per_atom": -0.706, "structure_is_by_analogy": true}, {"formula": "Yb2CoH6", "space_group": "Fm-3m", "share_of_atoms": 0.375, "formation_energy_eV_per_atom": -0.593, "structure_is_from": "Alexandria"}, {"formula": "Co", "share_of_atoms": 0.083}], "energy_above_that_mixture_meV_per_atom": 39}, "notes_on_the_results": {"notes": ["The values with spin–orbit coupling rest on a further run, with no atom moved and the spins started along c. All the others leave it out. The states vary steeply with energy near the Fermi level, so their average can be far from the density at that level itself.", "The states at the Fermi level are averaged over about 0.1 eV. Its bands overlap so little that this average may be what gives it most of them, so they and the Sommerfeld coefficient are only rough.", "Through its 10 H, Yb shares faces with 6 Yb and 2 Co, edges with 2 Co, and corners with 10 Yb. Through its 5 H, Co shares faces with 4 Yb, and edges with 4 Yb.", "DFT often gives a metal weak moments that the real one lacks, so this one's may not be real.", "Any gap is under 0.05 eV, as the valence and conduction bands touch or nearly do. r²SCAN puts ytterbium's filled 4f states too high, which often closes a gap, and then makes its magnetic order unreliable. In that functional the crystal's electrons nearly fill whole bands, so the real one may well be a semiconductor."]}, "run_times": {"relaxation_and_ground_state": ["The learned potential PET-OMat, first guess at the structure, which DFT may not use (8 atoms): 8 s on 4 vCPUs (Intel Xeon).", "r²SCAN single point (8 atoms, 5×5×5 k-mesh, spin-polarised): 98 s on 4 vCPUs (Intel Xeon).", "r²SCAN relaxation, 2 runs (8 atoms, 8×8×8 k-mesh, spin-polarised, 6 steps): 15 to 17 s each on 16 vCPUs (Intel Xeon).", "r²SCAN relaxation (8 atoms, 8×8×8 k-mesh, 6 steps): 18 s on 4 vCPUs (Intel Xeon).", "r²SCAN single point, 5 runs: from 8 s (8 atoms, 8×8×8 k-mesh, light settings) to 46 s (16 atoms, 256 k-points, spin-polarised, light settings) on 4 vCPUs, summing to 85 s.", "r²SCAN single point, 3 runs (16 atoms, spin-polarised): from 9 s (500 k-points) to 34 s (256 k-points, light settings) on 16 vCPUs, summing to 57 s.", "r²SCAN single point with band energies (8 atoms, 10×10×10 k-mesh, bands at 219 k-points, spin-polarised): 24 s on 16 vCPUs (Intel Xeon).", "r²SCAN single point with band energies, 2 runs (8 atoms, 10×10×10 k-mesh, spin-polarised): 16 s (bands at 23 k-points) and 36 s (bands at 22 k-points) on 4 vCPUs.", "r²SCAN single point with density of states (8 atoms, 6×6×6 k-mesh, 12×12×12 k-mesh for the density of states, spin-polarised): 49 s on 4 vCPUs (Intel Xeon).", "r²SCAN+SOC single point with density of states (8 atoms, 6×6×6 k-mesh, 12×12×12 k-mesh for the density of states): 32 s on 16 vCPUs (AMD EPYC).", "Together these used 59 vCPU-minutes."]}}